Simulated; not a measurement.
{"material": "amorphous Si₅₁La₃₄B₁₅ oxide", "nominal_atomic_percent": {"B": 5.44, "La": 12.34, "O": 63.7, "Si": 18.51}, "how_its_cells_were_made": "The learned potential PET-MAD-S 1.6 cooled 6 melts of about 101 atoms (starting temperature 4100 to 4500 K) at 110 to 120 K/ps, with its pressure corrected to DFT's, to 45% of their starting temperature, and then to 300 K in a few ps. VASP, in r²SCAN+rVV10 without spin, then relaxed each glass's atoms and volume at 0 K. Springs kept the hot anions from pairing. So fast a quench leaves more disorder than a real glass has, and the composition may really crystallise or unmix.", "cell": "Number 1 of 6. One cell's values scatter about the glass's.", "atoms_in_the_cell": {"B": 6, "La": 12, "O": 63, "Si": 18}, "structure": {"method": "A learned potential's quench, last relaxed in r²SCAN+rVV10 by our DFT code.", "cubic_cell_side_angstrom": 11.031, "positions_angstrom": {"B": [[6.99, 3.24, 7.83], [5.74, 2.46, 2.09], [9.48, 1.78, 0.66], [1.48, 8.77, 8.67], [4.06, 6.58, 7.34], [5.71, 4.38, 3.87]], "La": [[0.95, 6.85, 5.61], [8.99, 3.3, 4.86], [3.78, 9.51, 6.82], [0.1, 5.9, 9.6], [4.48, 8.69, 10.51], [6.3, 1.23, 10.6], [4.69, 4.76, 10.31], [9.32, 1.77, 8.72], [5.72, 1.51, 5.0], [9.93, 9.54, 10.69], [4.08, 7.28, 3.28], [8.08, 6.61, 3.41]], "O": [[6.36, 10.4, 6.29], [1.46, 4.61, 2.28], [4.11, 0.23, 10.23], [6.24, 6.94, 10.53], [10.36, 7.19, 3.27], [9.55, 1.42, 2.06], [10.34, 4.91, 0.35], [2.3, 2.2, 1.18], [8.16, 1.3, 4.24], [4.52, 1.7, 2.66], [2.75, 5.41, 4.41], [1.08, 9.04, 7.28], [5.02, 8.6, 5.04], [1.1, 6.91, 1.21], [0.82, 5.1, 7.35], [2.07, 2.82, 6.59], [9.08, 4.42, 2.79], [0.54, 4.17, 4.88], [6.22, 4.38, 7.69], [6.21, 3.26, 3.26], [5.2, 6.38, 6.51], [6.12, 10.66, 3.8], [10.4, 2.93, 6.85], [8.04, 8.82, 7.56], [7.47, 0.13, 8.64], [8.25, 10.26, 2.32], [9.93, 9.88, 6.04], [6.36, 8.25, 2.71], [8.18, 8.18, 0.97], [0.54, 8.27, 9.5], [2.39, 2.7, 3.76], [6.25, 9.92, 0.53], [4.05, 6.3, 8.65], [4.47, 2.61, 9.26], [7.79, 8.66, 4.97], [3.08, 9.12, 1.37], [7.57, 5.28, 5.49], [1.24, 10.97, 0.32], [3.17, 0.74, 7.82], [1.92, 1.86, 9.68], [5.53, 9.31, 8.42], [8.64, 2.97, 0.48], [7.9, 5.58, 0.9], [1.78, 7.94, 3.66], [5.78, 5.61, 3.39], [3.48, 0.69, 5.41], [6.83, 1.43, 1.93], [2.04, 5.0, 10.62], [5.46, 3.11, 0.89], [10.8, 2.1, 0.02], [3.62, 6.01, 1.3], [0.99, 0.43, 6.34], [7.34, 2.92, 9.1], [3.03, 7.25, 6.69], [8.93, 0.68, 10.86], [2.74, 9.05, 8.96], [7.45, 2.55, 6.74], [10.53, 10.76, 8.5], [9.72, 7.24, 6.13], [2.25, 0.19, 2.77], [5.31, 4.09, 5.2], [9.02, 7.12, 9.94], [0.43, 9.29, 1.88]], "Si": [[6.34, 9.48, 4.83], [2.91, 1.67, 2.6], [6.88, 9.94, 7.82], [0.07, 10.33, 7.06], [2.06, 5.57, 1.09], [1.28, 1.58, 0.09], [9.06, 4.4, 1.15], [1.87, 4.24, 3.8], [3.45, 1.38, 9.31], [8.16, 0.83, 2.69], [6.13, 5.12, 6.24], [1.86, 10.12, 1.61], [8.91, 8.59, 6.21], [7.79, 6.9, 10.95], [7.1, 9.27, 1.7], [0.62, 7.77, 2.53], [2.4, 1.24, 6.45], [0.73, 3.73, 6.52]]}}, "density": {"method": "The volume that VASP's r²SCAN+rVV10 gave after the learned potential's quench.", "known_error": "It was 4% from the measured density (root mean square) in 45 oxide glasses and dense films.", "g_per_cm3": 4.01}, "thermal_conductivity": {"method": "Calculated by the harmonic theory of Allen and Feldman, in r²SCAN+rVV10 without spin, by our plane-wave PAW DFT code. That relaxed the cell's atoms again at its volume, to 0.003 eV/Å, and found its force constants by perturbation theory, at 500 eV and Γ. They were interpolated to 4×4×4 wavevectors, with the long-ranged forces of the Born charges. A mode's diffusivity sums its couplings to the others by the heat flux, and we gave that sum's delta function a Gaussian's standard deviation of 1.4 meV, which is four spacings of the lower half of the modes. The modes have Bose–Einstein statistics, and the structure is frozen at every temperature. Anharmonicity, the long free paths of sound waves, any electrons' heat and a film's interfaces are left out.", "known_error": "It usually reads low, and it failed its check on films. For about 55 bulk oxide glasses at room temperature, it gave a median 0.8 of the measured value, and 0.65 to 1.1 for eight in ten. About a quarter of those were measured as diffusivities, which we multiplied by our own heat capacities. For 19 oxide and nitride films the median was 0.8 too, but that range was 0.5 to 1.6, and it predicted the changes between one laboratory's films no better than assuming none. In–Zn and In–Ga–Zn oxides read 0.45 to 0.75, and no oxide of Hf or Zr could be checked. Other temperatures are nearly unchecked, and the cold values can be much lower still, as Si₃N₄'s was at 100 K.", "at_300_k_w_per_m_k": 0.641, "along_x_y_and_z_at_300_k_w_per_m_k": [0.627, 0.702, 0.593], "by_temperature_w_per_m_k": {"100 K": 0.361, "150 K": 0.471, "200 K": 0.546, "250 K": 0.6, "300 K": 0.641, "400 K": 0.697, "500 K": 0.732, "600 K": 0.755}}, "dielectric_response": {"method": "Perturbation theory in r²SCAN+rVV10 by our DFT code, on a shifted 2×2×2 mesh, with the ions' part from the harmonic modes at Γ. One soft mode can dominate that part in a cell.", "known_error": "These weren't themselves checked against measurements. In 356 oxide cells both constants were a median 2% above those of a method in VASP, whose static constant erred by about 25% against measured oxides. That one was 1.6 to 1.8 times too high for five of nine films with much La or Zr, and only 0.4 to 0.6 of the four highest measured constants, those of Nb₂O₅, SrTa₂O₆, LaLuO₃ and a bismuth borate.", "electronic_dielectric_constant": 2.98, "static_dielectric_constant": 12.5, "mean_born_charges_e": {"B": 2.32, "La": 4.0, "O": -1.92, "Si": 3.26}}, "run_times": ["r²SCAN+rVV10 relaxation, perturbation theory with a field and Allen–Feldman sums in our DFT code (99 atoms): 793 s on 16 vCPUs (Intel Xeon)."]}